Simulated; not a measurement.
{"formula": "Ca2ZrO4", "space_group": "Pbam", "property": "point defect", "of": {"defect": "interstitial Zr"}, "method": {"name": "DD-RSH-CAM supercell at one k-point, with the atoms held where r²SCAN left them after a search in PBEsol, and corrected for its size", "program": "VASP 6.6.1, with our DFT code for the band gap and the permittivities, and pydefect 0.10.1 for the correction", "known_error": "This sort of defect wasn't checked systematically, but donors' levels deeper than 0.1 eV were 0.4 eV from measured ones on average, and anion vacancies' 0.2 eV."}, "notes": ["Charges from +4 to 0 were calculated, in a supercell of 84 atoms whose images lie 11.4 Å apart. There, at one mean-value k-point, away from Γ, VASP relaxed 15 defect structures with PBEsol, and then, with r²SCAN, the best at each charge that the defect held. A relaxation stops, often at its first step in the second functional, once it is predicted to gain under 4 meV more in the first or 8 meV in the second, and that gain is counted. One that runs out of steps may have up to 50 meV left. The size correction (after Kumagai and Oba) uses a static permittivity of 13 to 25 by axis.", "VASP then ran DD-RSH-CAM on five of the defect's structures and on the perfect cell, with the atoms held. Those are the states that were stable in r²SCAN or might become so, with any other spin that lay lowest in PBEsol but that neither of the two could hold, and the hybrid hasn't tested any other charge. The valence-band top is the perfect cell's highest level, moved by r²SCAN's step from its k-point to the true top, and the gap of 6.9 eV is DD-RSH-CAM's by our DFT code. DD-RSH-CAM's share of exact exchange falls from 100% at short range to 26% at long range, which is the inverse of the crystal's electronic permittivity, and is half way between at 0.3 Å. Where a band edge is made of d levels whose shell isn't full, DD-RSH-CAM's gap can be far too wide: by 1 to 3 eV in the monoxides from MnO to NiO (Liu et al., 2020, J. Phys.: Condens. Matter 32, 015502). In our tests it is 0.7 eV too wide in TiO₂, whose shell is empty, and in LiCoO₂, whose cobalt has no moment, it is 6.5 eV where HSE06 gives 4.2.", "Each charge's spin was chosen at a k-point that splits degenerate levels, and in PBEsol unless another came close there, so a higher one may be the true one. Only its likeliest places were calculated, so a lower one may have been missed. Only the nearest neighbours are listed, so longer bonds may be left out.", "The remaining notes are on the crystal's structure and ground state.", "The gap in r²SCAN is typically 20 to 30% too narrow, by our tests."], "caution": "Some of these results are doubtful; see the notes after them.", "values": {"host_band_gap_eV": 6.95, "stable_charges": [4, 3, 2, 1, 0], "further_charges_may_be_stable": true, "transition_levels": [{"charges": "+4/+3", "above_valence_band_eV": 4.39, "below_conduction_band_eV": 2.56}, {"charges": "+3/+2", "above_valence_band_eV": 4.4, "below_conduction_band_eV": 2.54}, {"charges": "+2/+1", "above_valence_band_eV": 5.58, "below_conduction_band_eV": 1.37}, {"charges": "+1/0", "above_valence_band_eV": 6.07, "below_conduction_band_eV": 0.87}]}, "structure": {"cell": {"a": 5.716, "b": 9.854, "c": 3.289}, "sites": [["Ca", "4g", 0.0667, 0.3197, 0], ["Zr", "2b", 0, 0, 0.5], ["O", "4g", 0.2293, 0.0439, 0], ["O", "4h", 0.1389, 0.8055, 0.5]], "relaxed_in": "r²SCAN", "starting_structure": "a calculated one from the Open Quantum Materials Database"}, "ground_state": {"method": "r²SCAN", "program": "our DFT code", "energy_above_hull_meV_per_atom": 0, "magnetic_order": "none"}, "notes_on_the_results": {"notes": ["As the Fermi level rises through the gap, the defect's charge goes from +4 to +3, then +2, then +1, then 0. (+4/+3) lies 4.39 eV above the valence-band top and 2.56 eV below the conduction-band bottom. (+3/+2) lies 4.40 eV above the valence-band top and 2.54 eV below the conduction-band bottom. (+2/+1) lies 5.58 eV above the valence-band top and 1.37 eV below the conduction-band bottom. (+1/0) lies 6.07 eV above the valence-band top and 0.87 eV below the conduction-band bottom. No negative state was found to be stable in the gap.", "Counting from the valence-band top, the study from r²SCAN's energies, in HSE06's gap of 5.5 eV, has (+4/+3) at 3.38 eV; (+3/+2) at 3.46 eV; (+2/+1) at 4.27 eV; (+1/0) at 4.84 eV. That puts (+4/+3) 2.09 eV, (+3/+2) 2.00 eV, (+2/+1) 1.19 eV and (+1/0) 0.63 eV below HSE06's conduction-band bottom.", "At a charge of +4, it has 6 O at 2.05 to 2.30 Å. At a charge of +3, with one unpaired electron and 77% of the atoms' spin on one Zr, it has 5 O at 2.07 to 2.34 Å. At a charge of +2, with two unpaired electrons and 79% of the atoms' spin on one Zr, it has 6 O at 2.26 to 2.63 Å. At a charge of +1, with one unpaired electron and 68% of the atoms' spin on one Zr, it has 6 O at 2.29 to 2.60 Å. At a charge of 0, with two unpaired electrons and 59% of the atoms' spin on one Zr, it has 5 O at 2.25 to 2.74 Å and 2 Ca at 2.71 Å.", "At a charge of +4, DD-RSH-CAM leaves a force of 0.7 eV/Å, net of any in the perfect cell, on an atom, so that state might gain up to some tenths of an eV by relaxing.", "Where Zr has a partly filled d or f shell, its levels are less sure, since its structures and spins come from semilocal functionals, and a hybrid too can misplace such a shell. No run was made at a negative charge, since the search stops where PBEsol shows no level of the defect's own for more electrons, so such a state isn't ruled out.", "The charge +3 is stable by only 0.01 eV, which is within this method's error, so it may not be stable at all.", "The remaining notes are on the crystal's structure and ground state.", "Learned potentials relaxed some other structures of this formula and put them higher, and DFT didn't calculate them, so one may still be lower."]}, "run_times": {"this_property": ["Our DFT code, r²SCAN DFPT permittivity and Born charges with their ground state (14 atoms, 60 k-points, further k-points of its own for the field's response): 9 s on 16 vCPUs (AMD EPYC).", "Our DFT code, RPA@r²SCAN dielectric matrix at one q-point with its ground state (14 atoms, 4 k-points, 773 empty bands, 150 eV screening cutoff): 17 s on 16 vCPUs (AMD EPYC).", "Our DFT code, DD-RSH-CAM single point (14 atoms, 30 k-points): 32 s on 16 vCPUs (AMD EPYC).", "Our DFT code, DD-RSH-CAM's screened stand-in single point with band energies (14 atoms, 30 k-points, bands at 1 k-point): 46 s on 16 vCPUs (AMD EPYC).", "Our DFT code, r²SCAN single point (14 atoms, 60 k-points): 12 s on 4 vCPUs (Intel Xeon Platinum 8259CL).", "Our DFT code, HSE06 single point with band energies (14 atoms, 30 k-points, bands at 1 k-point): 30 s on 16 vCPUs (AMD EPYC).", "Our DFT code, r²SCAN single point with band energies (14 atoms, 135 k-points, bands at 4 k-points): 13 s on 4 vCPUs (Intel Xeon 6975P-C).", "Our DFT code, r²SCAN DFPT Γ-point phonons, permittivity and Born charges with their ground state (14 atoms, 60 k-points, further k-points of its own for the field's response): 68 s on 4 vCPUs (Intel Xeon 6975P-C).", "pydefect, finite-size charge corrections, 20 runs: 2 to 3 s each on 4 vCPUs, summing to 43 s.", "Its runs, timed or not, include those on the perfect crystal, and the semilocal search for the defect's structures."]}}